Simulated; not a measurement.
{"formula": "Tl3I2Br", "space_group": "Immm", "property": "refractive index and optical absorption", "method": {"name": "r²SCAN+rVV10 by independent particles, moved to HSE06's gap, without excitons, local fields, phonons or spin–orbit coupling", "program": "dft", "known_error": "In our tests on 54 crystals with direct gaps over 1.2 eV, it missed the refractive index measured below the gap by 3% on average, while Abbe numbers were about a quarter too high, and absorption near the edge was often only half the measured."}, "notes": ["If p, d or f levels of Tl and I form a band edge, spin–orbit coupling mixes them, which can brighten a weak or forbidden transition, though not one that parity forbids.", "The onsets share the error of HSE06's gap. In our tests on ten halides of Tl or Pb, HSE06 without spin–orbit coupling missed the measured gap by 0.3 eV on average, either way.", "In our tests on five halides of Tl or Pb, HSE06's gap with the coupling was 0.4 to 1.0 eV narrower than the measured one.", "Coordinates of k are in the reciprocal axes of the conventional cell.", "The remaining notes are on the crystal's structure and ground state.", "Without spin–orbit coupling, the gap in r²SCAN+rVV10 of a halide of Tl or Pb is typically about 10% too narrow.", "With spin–orbit coupling a gap in r²SCAN+rVV10 is usually too narrow, so it needn't be nearer the real one than the gap without."], "caution": "Some of these results are doubtful; see the notes after them.", "structure": {"cell": {"a": 4.849, "b": 6.85, "c": 14.432}, "sites": [["Tl", "2a", 0, 0, 0], ["Tl", "4i", 0, 0, 0.3456], ["I", "4j", 0.5, 0, 0.172], ["Br", "2d", 0.5, 0, 0.5]], "relaxed_in": "r²SCAN+rVV10", "starting_structure": "a calculated one from the Alexandria database"}, "values": {"refractive_index_at_long_wavelengths": 2.34, "electronic_permittivity": 5.47, "refractive_index_at_589_nm": 2.52, "refractive_index_at_589_nm_by_polarisation": {"along a": 2.52, "along b": 2.51, "along c": 2.52}, "birefringence_at_long_wavelengths": 0.004, "birefringence_at_589_nm": 0.006, "abbe_number": null, "onset_of_direct_absorption_at_1_per_μm_eV": 2.66, "onset_above_band_gap_eV": 0.09, "onset_of_direct_absorption_at_10_per_μm_eV": 3.49, "direct_absorption_at_589_nm_per_μm": 0, "efficiency_of_an_ideal_solar_cell_0.5_μm_thick_by_direct_absorption_percent": 8.9}, "ground_state": {"method": "r²SCAN+rVV10", "program": "dft", "energy_above_hull_meV_per_atom": 30, "magnetic_order": "none"}, "notes_on_the_results": {"notes": ["Every transition is moved up by 0.36 eV, which makes the least direct gap 2.58 eV, as in HSE06. That is also its band gap.", "The transition across r²SCAN+rVV10's least direct gap, at the zone-boundary point k = (0.5, 0.5, 0), is weak: its Kane energy 2|p|²/m is 0.92 eV, as a mean over polarisations (1.8 along a, 1.0 along b and 0.00 along c). The first transition at that point whose mean Kane energy is 1 eV or more lies 1.48 eV higher.", "The polarisations' onsets lie close together: their spread, from where one reaches 1 per μm to where all do, is 0.02 eV.", "Up to 10 eV, the mean ε₂, smoothed by 0.1 eV, has peaks of 14 at 4.9 eV and 3.8 at 8.6 eV.", "The mean index rises by 0.1835 from 656 to 486 nm, for an Abbe number of 8.3, which doesn't count, since the crystal absorbs at or near those wavelengths.", "Sunlight (AM1.5G) offers 5.3 mA/cm² above the band gap of 2.58 eV, of which a film 500 nm thick on a mirror, with no reflection at its front, absorbs 4.2. With only the radiative loss of a perfect absorber with that gap, a film's efficiency would be 8.9%.", "Spin–orbit coupling, which is left out, narrows the least direct gap by 0.33 eV, and may move the onsets by as much. A solar cell's efficiency could be far from this one."]}, "run_times": {"this_property": ["HSE06 single point with band energies (6 atoms, 48 k-points, bands at 4 k-points): 19 s on 16 vCPUs (Intel Xeon).", "r²SCAN+rVV10 single point with independent-particle optics (6 atoms, 64 k-points, 32-point k-mesh for the optics, 81 bands, k·p interpolation between the k-points): 34 s on 4 vCPUs (AMD EPYC).", "r²SCAN+rVV10 single point with independent-particle optics (6 atoms, 64 k-points, 1 k-point for the optics, 14 empty bands): 15 s on 4 vCPUs (AMD EPYC).", "Together these used 8.3 vCPU-minutes."]}}